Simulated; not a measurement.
{"formula": "CeMgTeO6", "space_group": "P-31c", "property": "relaxed structure and formation energy", "method": {"name": "r²SCAN", "program": "dft", "known_error": "On oxides and halides in our tests, it missed measured formation enthalpies by 0.07 eV per atom and volumes by 1% on average. Its competing phases and elements may have used any of our builds. Put on one zero, their energies agreed within 0.13 meV per atom in nine of ten, but about one magnetic run in fifty ended in another state."}, "notes": ["A learned potential took the relaxation's first steps, and DFT finished it. No distortion of lower symmetry was looked for, except any that an order of spins or orbitals brings, so the crystal may be unstable against one.", "The values with spin–orbit coupling rest on a further run, with no atom moved. All the others leave it out.", "The hull is built from a list of measured and predicted phases of these elements, in the same method. Most of those were relaxed by a learned potential and then loosely by DFT, which in a few left the potential's cell as it was.", "The formation energy is relative to fcc Ce, hcp Mg, trigonal Te and O₂ molecules.", "Our list of phases has no other structure of this formula, so none was compared.", "The gap in r²SCAN is typically 20 to 30% too narrow, by our tests."], "values": {"formation_energy_eV_per_atom": -2.407, "energy_above_hull_meV_per_atom": 15, "cohesive_energy_eV_per_atom": 5.18, "band_gap_eV": 1.85, "gap_is_direct": false, "least_direct_gap_eV": 1.86, "density_g_per_cm3": 5.68, "volume_Å3_per_atom": 12.6, "magnetic_order": "none", "formation_energy_with_spin_orbit_eV_per_atom": -2.401, "band_gap_with_spin_orbit_eV": 1.76, "least_direct_gap_with_spin_orbit_eV": 1.77, "dimensions_of_bonding": 3, "is_polar": false, "nearest_neighbours_Å": {"Te–O": 1.93, "Mg–O": 2.07, "Ce–O": 2.28}, "neighbours": {"Ce": "6 O at 2.28 Å [CeO₆ octahedron]", "Mg": "6 O at 2.07 Å [MgO₆ octahedron, angles 79 to 95°]", "Te": "6 O at 1.93 Å [TeO₆ octahedron]", "O": "1 Te at 1.93 Å, 1 Mg at 2.07 Å and 1 Ce at 2.28 Å"}, "shortest_distances_of_other_pairs_Å": {"Ce–Mg": 3.86}, "lowest_mixture_of_other_formulas": [{"formula": "MgTeO4", "space_group": "P2/c", "share_of_atoms": 0.667, "formation_energy_eV_per_atom": -1.775, "structure_is_from": "the Materials Project"}, {"formula": "CeO2", "space_group": "Fm-3m", "share_of_atoms": 0.333, "formation_energy_eV_per_atom": -3.718, "structure_is_from": "the Materials Project"}], "energy_above_that_mixture_meV_per_atom": 15}, "structure": {"cell": {"a": 5.194, "c": 9.71}, "sites": [["Ce", "2b", 0, 0, 0], ["Mg", "2c", "1/3", "2/3", 0.25], ["Te", "2d", "2/3", "1/3", 0.25], ["O", "12i", 0.0215, 0.3658, 0.6384]], "relaxed_in": "r²SCAN", "before_relaxation": {"source": "a calculated one from the Alexandria database", "space_group": "P-31c", "cell": {"a": 5.254, "c": 9.772}, "sites": [["Ce", "2b", 0, 0, 0], ["Mg", "2c", "1/3", "2/3", 0.25], ["Te", "2d", "2/3", "1/3", 0.25], ["O", "12i", 0.0212, 0.3644, 0.6377]]}}, "notes_on_the_results": {"notes": ["Through its 6 O, Ce shares corners with 6 Mg and 6 Te. Through its 6 O, Mg shares edges with 3 Te, and corners with 6 Ce. Through its 6 O, Te shares edges with 3 Mg, and corners with 6 Ce.", "No moments survive from a start with parallel spins.", "The band gap is indirect, from a point near k = (0.21, 0.12, 0.13) to a point near k = (0.66, −0.33, 0.31). The least direct gap lies at a point near k = (0.21, 0.12, 0.13). Here k is in the reciprocal axes of the conventional cell."]}, "run_times": {"relaxation_and_ground_state": ["The learned potential PET-MAD, first guess at the structure, which DFT may not use (18 atoms): 11 s on 4 vCPUs (AMD EPYC).", "r²SCAN single point, 3 runs (18 atoms): from 11 s (32 k-points) to 23 s (196 k-points) on 4 vCPUs (Intel Xeon), summing to 52 s.", "r²SCAN relaxation (18 atoms, 48 k-points, 5 steps): 22 s on 4 vCPUs (Intel Xeon).", "r²SCAN single point with band energies, 2 runs (18 atoms, 48 k-points): 8 s (bands at 53 k-points) and 12 s (bands at 52 k-points) on 16 vCPUs (Intel Xeon).", "r²SCAN single point with band energies (18 atoms, 48 k-points, bands at 42 k-points): 26 s on 4 vCPUs (Intel Xeon).", "r²SCAN+SOC single point with band energies (18 atoms, 32 k-points, bands at 11 k-points): 18 s on 16 vCPUs (Intel Xeon).", "Together these used 18 vCPU-minutes."]}}